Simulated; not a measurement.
{"formula": "HfVSn", "space_group": "P4/nmm", "property": "magnetic ground state among collinear orders", "method": {"name": "r²SCAN", "program": "dft", "known_error": "On metals of V to Ni other than oxides and halides in our tests, it told rightly whether a magnet has a net moment or is an antiferromagnet in 82 of 96, made strong magnets' net moments 14% too large on average, and gave moments to 13 of 22 that have no magnetic order. Its competing phases and elements may have used any of our builds. Put on one zero, their energies agreed within 0.13 meV per atom in nine of ten, but about one magnetic run in fifty ended in another state."}, "notes": ["The moments are spins alone, and a site's is that within a sphere whose radius is about 0.4 of its atom's shortest bond.", "The values with spin–orbit coupling rest on a further run, with no atom moved and the spins started along c. All the others leave it out.", "Plain r²SCAN's moments in the antiferromagnetic metals that we tested were about right where the measured ones are large, but 1 to 2 μB too high where those are about 2 μB or less. Plain r²SCAN also gives moments, small or large, to many metals that have no magnetic order.", "r²SCAN's large moments on V made several metals' volumes over 5% too large in our tests."], "caution": "Some of these results are doubtful; see the notes after them.", "structure": {"origin_choice": 2, "cell": {"a": 3.899, "c": 7.695}, "sites": [["Hf", "2c", 0.25, 0.25, 0.3677], ["V", "2a", 0.75, 0.25, 0], ["Sn", "2c", 0.25, 0.25, 0.7464]], "relaxed_in": "r²SCAN", "starting_structure": "a calculated one from the Alexandria database"}, "values": {"magnetic_order": "antiferromagnetic", "kind_of_order_is_decided_in_this_method": true, "net_moment_μB_per_formula_unit": 0.0, "site_moments_μB": {"V": [1.61, -1.61]}, "with_spin_orbit": {"sizes_of_spin_moments_μB": {"V": 1.61}}, "without_it_on_the_same_k_points": {"sizes_of_spin_moments_μB": {"V": 1.61}}, "list_of_orders": [{"order": "the ground state's order (spins opposed in all of the V–V pairs at 2.73 Å and all at 7.68 Å)", "energy_meV_per_magnetic_atom": -83}, {"order": "spins opposed in all of the V–V pairs at 2.73 Å and half at 7.68 Å", "energy_meV_per_magnetic_atom": -79}, {"order": "spins opposed in all of the V–V pairs at 2.73 Å and none at 7.68 Å", "energy_meV_per_magnetic_atom": -75}, {"order": "spins opposed in half of the V–V pairs at 2.73 Å and all at 7.68 Å (0.7 μB on V)", "energy_meV_per_magnetic_atom": -17.2}, {"order": "no moments", "energy_meV_per_magnetic_atom": 0}]}, "ground_state": {"method": "r²SCAN", "program": "dft", "energy_above_hull_meV_per_atom": 78}, "notes_on_the_results": {"notes": ["By their coarse meshes of k-points, the list's energies can be several meV off.", "In a separate calculation of its elastic constants at 0 K, a strain lowered the structure's energy, so it came out mechanically unstable. These values are for it undistorted.", "Spins are opposed in all of the V–V pairs at 2.76 Å and in none at 3.90 Å. Only some starts reach its moments, and DFT often gives such a metal moments that the real one lacks, so this one's may not be real.", "This is the lowest state found from 12 collinear starts. The list's distances and energies, per V, are from rougher runs with fewer k-points, on the structure relaxed from parallel spins. With the two compared states relaxed and with the full k-points, this state lies 95 meV per V below the state without moments. The list leaves out further states, from −12.6 up."]}}